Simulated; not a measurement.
{"formula": "SrTa2Ir2", "space_group": "I4/mmm", "property": "plasma frequency and Fermi velocity", "method": {"name": "r²SCAN", "program": "The DFT code and BoltzTraP2 26.3.1", "known_error": "In our tests on 28 metals, its plasma frequencies missed the measured ones by 13% in the median and were mostly too high, most of all in the magnets Fe and FeSn, at 1.7 and 2.6 times the measured."}, "notes": ["BoltzTraP2 interpolated the bands from 444 irreducible k-points. The sums over the Fermi surface are at 300 K, without spin–orbit coupling. The plasma frequency is Drude's, unscreened. All electrons are taken to have one mean free path λ, which isn't calculated. Correlations that make electrons heavier are left out."], "values": {"plasma_frequency_eV": 3.94, "rms_fermi_velocity_1e5_m_per_s": 4.83, "resistivity_times_mean_free_path_1e-16_ohm_m2": 16.3, "lowest_plasma_frequency_eV": 2.94, "highest_plasma_frequency_eV": 4.36, "resistivity_times_mean_free_path_along_best_axis_1e-16_ohm_m2": 13.8, "resistivity_times_mean_free_path_along_worst_axis_1e-16_ohm_m2": 25.0}, "structure": {"cell": {"a": 4.467, "c": 10.672}, "sites": [["Sr", "2a", 0, 0, 0], ["Ta", "4d", 0, 0.5, 0.25], ["Ir", "4e", 0, 0, 0.3717]], "relaxed_in": "r²SCAN", "starting_structure": "a calculated one from the Alexandria database"}, "ground_state": {"method": "r²SCAN", "program": "dft", "energy_above_hull_meV_per_atom": 0, "magnetic_order": "none"}, "notes_on_the_results": {"notes": ["The plasma frequency is 4.36 eV in the ab plane and 2.94 along c, with a root mean square of 3.94. On their own k-mesh, these sums have 0.54 states per eV and atom at the Fermi level.", "The resistivity times λ is 13.8 × 10⁻¹⁶ Ω m² in the ab plane and 25.0 along c, with a harmonic mean of 16.3."]}, "run_times": {"this_property": ["r²SCAN single point with band energies, 4 runs (5 atoms, 400 k-points): from 11 s (bands at 89 k-points) to 21 s (bands at 320 k-points) on 4 vCPUs (AMD EPYC), summing to 67 s.", "r²SCAN single point with band energies (5 atoms, 400 k-points, bands at 444 k-points): 15 s on 16 vCPUs (AMD EPYC).", "BoltzTraP2, band interpolation and Boltzmann transport, 3 runs (5 atoms, 4 bands): from 6 s (89 irreducible k-points) to 7 s (444 irreducible k-points) on 4 vCPUs (AMD EPYC), summing to 20 s.", "Together these used 9.8 vCPU-minutes."]}}